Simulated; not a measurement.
{"formula": "Nd3MnGaS7", "space_group": "P6_3", "property": "electric field gradients and quadrupole couplings", "method": {"name": "r²SCAN", "program": "our DFT code", "known_error": "In our tests on 74 crystals, none a known magnet or with a U, 83 quadrupole couplings lay typically 10% from the measured ones, but small ones can be far off, and in four salts with nearly degenerate d orbitals Fe's Mössbauer splittings were mostly 1.6 to 3 times too large."}, "notes": ["The gradients are for atoms at rest. Vzz is the tensor's principal value of largest size. A coupling is the size of eQVzz/h, for the isotope's tabulated quadrupole moment Q (Stone, IAEA, INDC(NDS)-0833, 2021). A site's number counts its element's sites in the structure's order.", "The gradients are those of the magnetic state, whose order, uneven filling of the orbitals or slight distortion can give a site a gradient or an asymmetry that the structure's symmetry forbids. Where it makes a site's atoms differ, the largest is given. An NQR line leaves out the hyperfine field of that order, which would split it.", "Any hyperfine field from the 4f moments of Nd is left out.", "The remaining notes are on the crystal's structure and ground state.", "Nd is calculated as trivalent, with its 4f electrons held in the core, so their moment and levels are left out. Its PAW file is pslibrary's, regenerated with an added f projector that was set by agreement with VASP.", "r²SCAN can choose the wrong magnetic order, or give one to a crystal that really has none."], "caution": "Some of these results are doubtful; see the notes after them.", "values": {"sites": {"Nd": {"Vzz_1e21_V_per_m2": null}, "Mn": {"Vzz_1e21_V_per_m2": -0.35, "asymmetry": 0.0, "isotope": "55Mn", "quadrupole_coupling_size_MHz": 2.8, "highest_NQR_line_MHz": 0.841}, "Ga": {"Vzz_1e21_V_per_m2": -0.69, "asymmetry": 0.0, "Vzz_axis": "along c (towards a neighbouring S)", "isotope": "69Ga", "quadrupole_coupling_size_MHz": 2.87, "highest_NQR_line_MHz": 1.44}, "S1": {"Vzz_1e21_V_per_m2": 7.61, "asymmetry": 0.0, "isotope": "33S", "quadrupole_coupling_size_MHz": 12.8, "highest_NQR_line_MHz": 6.39}, "S2": {"Vzz_1e21_V_per_m2": 1.85, "asymmetry": 0.9, "isotope": "33S", "quadrupole_coupling_size_MHz": 3.1, "highest_NQR_line_MHz": 1.75}, "S3": {"Vzz_1e21_V_per_m2": 6.88, "asymmetry": 0.07, "isotope": "33S", "quadrupole_coupling_size_MHz": 11.5, "highest_NQR_line_MHz": 5.77}}}, "structure": {"cell": {"a": 10.011, "c": 6.154}, "sites": [["Nd", "6c", 0.1483, 0.3772, 0], ["Mn", "2a", 0, 0, 0.3019], ["Ga", "2b", "1/3", "2/3", 0.4212], ["S", "2b", "1/3", "2/3", 0.7854], ["S", "6c", 0.0963, 0.2375, 0.5658], ["S", "6c", 0.0953, 0.5754, 0.2711]], "relaxed_in": "r²SCAN", "starting_structure": "a calculated one from the Materials Project"}, "ground_state": {"method": "r²SCAN", "program": "our DFT code", "energy_above_hull_meV_per_atom": 0, "magnetic_order_without_4f_moments": "antiferromagnetic"}, "notes_on_the_results": {"notes": ["In 10²¹ V/m², Vzz comes out as −9.84 (asymmetry 0.77) at Nd. That isn't given as a value, since the 4f electrons are frozen as a round shell, which leaves out their own gradient.", "By Löwdin's projections, Ga's p orbital along the axis of Vzz holds 0.59 electrons, and the two across it 0.58 each on average. These counts move charge from anions to cations, so they compare only between sites with like neighbours, and to about 0.03 electron. In our tests an imbalance of under 0.2 electron followed the gradient poorly.", "Where the asymmetry is near 1, Vzz's sign and axis say little.", "The remaining notes are on the crystal's structure and ground state.", "Without a U, the gap in r²SCAN of a compound with moments on an open d shell can be several times too narrow."]}, "run_times": {"this_property": ["Our DFT code, r²SCAN single point with electric field gradients (24 atoms, 96 k-points, spin-polarised): 45 s on 16 vCPUs (AMD EPYC).", "Our DFT code, r²SCAN single point (24 atoms, 96 k-points, spin-polarised): 49 s on 16 vCPUs (AMD EPYC).", "Together these used 25 vCPU-minutes."]}}